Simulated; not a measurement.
{"formula": "Nb2WFe", "space_group": "P4/mmm", "property": "Bader charges", "method": {"name": "r²SCAN, with Bader's analysis of the density", "program": "our DFT code", "known_error": "In our tests on over 100 crystals, our DFT code's and VASP's mean charges of an element differed by 0.01 e in the median, and by about 0.3 e at most, in perchlorates, where our DFT code's match a calculation with all the electrons."}, "notes": ["A Bader charge is not an oxidation state: in a salt it's usually smaller, and in an alloy it also counts how the atoms share the space.", "Our own script averages the atoms' charges, and gives any maximum of the density on a bond between two like atoms of a non-metal or metalloid to those atoms.", "Electrons between the atoms, as in an electride, count as an atom's unless the density has a maximum there.", "The values leave out spin–orbit coupling.", "The remaining notes are on the crystal's structure and ground state.", "r²SCAN puts the magnetic metals Cr, Fe and Co too low in energy beside many of their compounds, so one that has been made can seem unstable, most of all where that element is among its competing phases.", "r²SCAN can give a metal moments that are too large, or that the real one lacks, and can choose the wrong order."], "structure": {"cell": {"a": 3.197, "c": 6.223}, "sites": [["Nb", "2g", 0, 0, 0.2558], ["W", "1c", 0.5, 0.5, 0], ["Fe", "1d", 0.5, 0.5, 0.5]], "relaxed_in": "r²SCAN", "starting_structure": "a calculated one from the Alexandria database"}, "values": {"mean_charges_e": {"Nb": 0.71, "W": -0.75, "Fe": -0.67}, "mean_basin_volumes_Å3": {"Nb": 14.7, "W": 19.1, "Fe": 15.1}}, "ground_state": {"method": "r²SCAN", "program": "our DFT code", "energy_above_hull_meV_per_atom": 77, "magnetic_order": "ferromagnetic"}, "run_times": {"this_property": ["Our DFT code, r²SCAN single point with Bader charges (4 atoms, 3,600 k-points, spin-polarised): 81 s on 4 vCPUs (Intel Xeon)."]}}